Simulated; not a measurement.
{"material": "amorphous Lu₀.₈Hf₀.₂O₁.₆ on monolayer WS₂", "family": "amorphous insulators on monolayer channels", "design": {"channel": "WS2", "host": "Lu", "guest": "Hf", "share": 0.2, "nitrogen": 0}, "what": "one periodic stack of partly crystallised Lu₀.₈Hf₀.₂O₁.₆ and monolayer WS₂, with two interfaces", "formula": "Hf8Lu32W12H8O68S24", "method": "A stack is periodic, with one perfect trigonal prismatic sheet of 12 formula units between the two faces of a film of the insulator. The film was melted and quenched alone by the learned potential PET-MAD, with every mass set to 25 u, and four hydrogens on each face, which extra anions balance (two H₂O in an oxide). Restraints kept it within 21 Å, the anions apart, and each hydrogen on an anion near its face. That potential, with D3's dispersion, laid the sheet on the film and set the stack's height. Then r²SCAN+rVV10 relaxed its atoms for up to about eight steps at Γ, and r²SCAN at one other k-point lined up the sheet and the film's middle by the potentials at their atoms. The insulator's edges are medians over 6 cells of the glass alone, which PET-MAD quenched and r²SCAN relaxed. They are from PBE0 with 1/ε∞ of exact exchange, in one snapshot of PET-MAD's zero-point and 300 K vibrations. The sheet is cut from the 2H crystal, as r²SCAN+rVV10 relaxes that. Its edges are the free sheet's in HSE06, each moved as spin–orbit coupling moves r²SCAN's. The code is our DFT code, but for the crystal, the spin–orbit shifts and the glass's ε∞, which are VASP's.", "check_against_measurements": {"summary": "This method failed its check, against 20 barriers for holes by photoemission on MoS₂ and WS₂ of one or more layers. A change of insulator was 1.31 eV off (root mean square), where 0.5 was allowed and predicting no change gives 1.28. The values were 1.0 eV off, and the worst, one each of TiO₂ and ZnO, 2.5 eV. Three changes of channel on silica were 0.95 eV off, against 0.57. Six conduction edges by internal photoemission were from 0.4 eV too low to 1.4 eV too high. These figures are from before hydrogen was tethered to the anions in the melt. The channel's gap, which the barrier for electrons subtracts, is unchecked, as are the density, the permittivity and the bonds.", "properties": {}}, "caveats": ["The barriers rest on the dipoles of the film's faces, which the potential and the assumed amount of hydrogen set, and the standard errors leave that out. The potential feels no long-range field, and nothing keeps a film unpolarised. So a stack's barriers are for the film's middle, between faces whose own can differ by 2 eV. An insulator that is grown on a sheet may meet it quite differently, and its screening of the sheet's gap isn't included.", "A stack has a gap if r²SCAN gives it over 0.3 eV at its one k-point. The others are averaged in, and the mean is unsound if they are the majority.", "By our own rule, a cell is partly crystallised if its cations' strongest Bragg peak is over half a perfect crystal's. Glassy ones have 0.15 to 0.4 of it, and some lie between.", "The hybrid's gaps of these glasses can miss those of real films by about 2 eV either way. Silica's is 9.9 eV against a measured 8.9 (Afanas'ev and Stesmans, 2000).", "The quick quench leaves defects in some films, such as molecules of water, or silicon with under four anions."], "this_stack": {"electron_barrier_ev": 2.873, "hole_barrier_ev": 0.851, "r2scan_gap_at_one_k_point_ev": 1.577}, "mean_of_all_stacks": {"electron_barrier_ev": 2.719, "hole_barrier_ev": 1.005, "percent_with_a_gap": 100.0}, "partly_crystallised": true, "strongest_bragg_peak_of_the_cations": 0.603, "closest_pair_across_without_hydrogen": {"atoms": "S–O", "angstrom": 2.8}, "hydrogens_on_no_anion": 0, "oxygens_with_two_or_more_hydrogens": 0, "quench_ps": 15.0, "structure_from_learned_potential": {"lattice_angstrom": [[10.97, 0.0, 0.0], [-5.485, 9.5, 0.0], [0.0, 0.0, 22.696]], "sites_fractional": [["W", 0.1897, 0.6637, 0.0692], ["S", 0.8581, 0.3321, 0.9993], ["S", 0.8579, 0.3331, 0.1362], ["W", 0.3557, 0.9977, 0.0682], ["S", 0.0248, 0.6643, 0.9994], ["S", 0.0231, 0.6652, 0.1378], ["W", 0.1903, 0.164, 0.0673], ["S", 0.8574, 0.8305, 0.9986], ["S", 0.8583, 0.8315, 0.1362], ["W", 0.3571, 0.4986, 0.069], ["S", 0.0243, 0.1647, 0.9981], ["S", 0.024, 0.1639, 0.1366], ["W", 0.5257, 0.8317, 0.0693], ["S", 0.1913, 0.4992, 0.9996], ["S", 0.1897, 0.4975, 0.1379], ["W", 0.5238, 0.3322, 0.0671], ["S", 0.1903, 0.9964, 0.999], ["S", 0.1903, 0.9994, 0.1369], ["W", 0.6909, 0.6647, 0.0681], ["S", 0.3568, 0.3323, 0.9989], ["S", 0.3569, 0.3305, 0.1363], ["W", 0.8582, 0.9978, 0.0671], ["S", 0.5235, 0.6652, 0.0], ["S", 0.5265, 0.6661, 0.1384], ["W", 0.6922, 0.1653, 0.0669], ["S", 0.3595, 0.8316, 0.0021], ["S", 0.3566, 0.8318, 0.1375], ["W", 0.8574, 0.4991, 0.0681], ["S", 0.5231, 0.1643, 0.9986], ["S", 0.5251, 0.1643, 0.1339], ["W", 0.0243, 0.8311, 0.068], ["S", 0.6912, 0.4985, 0.9987], ["S", 0.6892, 0.4969, 0.1368], ["W", 0.0246, 0.3314, 0.068], ["S", 0.6897, 0.9965, 0.9988], ["S", 0.6944, 0.0013, 0.1356], ["O", 0.6138, 0.7775, 0.6492], ["Hf", 0.6984, 0.4608, 0.5442], ["O", 0.615, 0.8406, 0.3543], ["O", 0.2834, 0.7164, 0.3931], ["O", 0.3812, 0.4872, 0.4161], ["Lu", 0.9931, 0.7847, 0.5959], ["O", 0.5524, 0.8706, 0.7552], ["O", 0.8181, 0.0434, 0.8186], ["Lu", 0.2042, 0.8925, 0.8359], ["Lu", 0.3087, 0.8303, 0.5865], ["O", 0.7857, 0.1214, 0.6778], ["O", 0.6861, 0.2833, 0.3454], ["Lu", 0.1407, 0.0091, 0.6921], ["O", 0.9676, 0.9514, 0.6285], ["Lu", 0.6287, 0.6631, 0.411], ["Lu", 0.6522, 0.5873, 0.6738], ["O", 0.0813, 0.6422, 0.6023], ["O", 0.9508, 0.3818, 0.7249], ["O", 0.2048, 0.2162, 0.6468], ["O", 0.6031, 0.0585, 0.4266], ["O", 0.0758, 0.6643, 0.7896], ["O", 0.9354, 0.4182, 0.397], ["Hf", 0.741, 0.3082, 0.6939], ["O", 0.5966, 0.578, 0.3178], ["O", 0.5458, 0.9073, 0.2541], ["Lu", 0.0676, 0.6211, 0.4386], ["O", 0.0462, 0.1293, 0.4565], ["Hf", 0.0175, 0.2861, 0.4252], ["Lu", 0.3239, 0.4338, 0.3246], ["O", 0.8295, 0.8416, 0.4249], ["Lu", 0.9937, 0.7564, 0.2984], ["O", 0.2393, 0.9722, 0.6086], ["O", 0.0683, 0.9971, 0.34], ["O", 0.7791, 0.9636, 0.5413], ["O", 0.2202, 0.0944, 0.8694], ["O", 0.4123, 0.5878, 0.5575], ["O", 0.5386, 0.1656, 0.6695], ["Lu", 0.7498, 0.9817, 0.449], ["O", 0.2779, 0.9865, 0.7524], ["O", 0.4168, 0.9824, 0.3403], ["O", 0.8206, 0.8788, 0.267], ["Lu", 0.64, 0.7498, 0.5591], ["O", 0.5059, 0.0116, 0.5627], ["Hf", 0.4383, 0.6969, 0.71], ["O", 0.4357, 0.511, 0.6863], ["O", 0.8142, 0.5272, 0.2832], ["Hf", 0.6115, 0.7593, 0.279], ["Lu", 0.0309, 0.2531, 0.6808], ["O", 0.5656, 0.7721, 0.4706], ["O", 0.435, 0.3095, 0.3573], ["O", 0.2099, 0.2243, 0.2678], ["Lu", 0.9, 0.6942, 0.7695], ["Lu", 0.3437, 0.6218, 0.4728], ["O", 0.7654, 0.6514, 0.5858], ["O", 0.6186, 0.5184, 0.4756], ["O", 0.5341, 0.4001, 0.6052], ["O", 0.2345, 0.7249, 0.8845], ["Lu", 0.3798, 0.9347, 0.4335], ["O", 0.672, 0.2182, 0.7723], ["O", 0.7797, 0.3407, 0.5983], ["Lu", 0.4857, 0.0262, 0.749], ["O", 0.2772, 0.0603, 0.425], ["Lu", 0.7374, 0.11, 0.5845], ["Lu", 0.9702, 0.0948, 0.2967], ["O", 0.9731, 0.2272, 0.5886], ["Lu", 0.06, 0.0974, 0.5583], ["O", 0.0857, 0.6162, 0.2951], ["Hf", 0.6137, 0.3969, 0.3051], ["O", 0.4388, 0.9973, 0.8437], ["O", 0.1976, 0.8887, 0.2688], ["O", 0.3891, 0.6248, 0.2786], ["O", 0.2924, 0.2652, 0.5379], ["O", 0.0161, 0.0846, 0.738], ["O", 0.7316, 0.7293, 0.7448], ["O", 0.8538, 0.1213, 0.3711], ["O", 0.847, 0.215, 0.4854], ["O", 0.7634, 0.495, 0.7122], ["O", 0.8774, 0.5013, 0.5001], ["Lu", 0.3021, 0.7671, 0.2993], ["O", 0.0261, 0.7603, 0.3924], ["Lu", 0.4371, 0.163, 0.5897], ["Lu", 0.7279, 0.2859, 0.4412], ["O", 0.0001, 0.8748, 0.8223], ["Lu", 0.9259, 0.4127, 0.305], ["O", 0.1224, 0.4569, 0.4816], ["O", 0.5611, 0.2672, 0.5019], ["O", 0.072, 0.3082, 0.8319], ["O", 0.8347, 0.1931, 0.2623], ["O", 0.2636, 0.5838, 0.7573], ["O", 0.4796, 0.2407, 0.2526], ["O", 0.1033, 0.3345, 0.3428], ["Lu", 0.8561, 0.2497, 0.8157], ["Lu", 0.1423, 0.5347, 0.835], ["Lu", 0.4013, 0.3055, 0.4555], ["O", 0.2553, 0.7613, 0.4981], ["O", 0.0461, 0.9034, 0.5152], ["Lu", 0.1149, 0.6177, 0.6996], ["Lu", 0.7705, 0.9393, 0.7318], ["O", 0.019, 0.7696, 0.6918], ["Hf", 0.3331, 0.4118, 0.6108], ["Lu", 0.2914, 0.0818, 0.3184], ["Lu", 0.0323, 0.0907, 0.8309], ["O", 0.3328, 0.7761, 0.6722], ["Lu", 0.6386, 0.0602, 0.3308], ["O", 0.1752, 0.4569, 0.6344], ["O", 0.9192, 0.4318, 0.8701], ["Hf", 0.0433, 0.9405, 0.4297], ["Lu", 0.007, 0.4343, 0.5645], ["H", 0.5526, 0.9364, 0.2137], ["H", 0.2429, 0.2357, 0.2277], ["H", 0.8151, 0.1865, 0.2206], ["H", 0.4966, 0.2129, 0.2142], ["H", 0.303, 0.756, 0.9155], ["H", 0.4851, 0.9545, 0.8635], ["H", 0.8794, 0.4777, 0.8922], ["H", 0.3092, 0.1707, 0.8819]]}, "structure_after_r2scan": {"lattice_angstrom": [[10.97, 0.0, 0.0], [-5.485, 9.5, 0.0], [0.0, 0.0, 22.696]], "sites_fractional": [["W", 0.2098, 0.6374, 0.0621], ["S", 0.877, 0.3038, 0.9924], ["S", 0.8795, 0.3064, 0.13], ["W", 0.3768, 0.9714, 0.062], ["S", 0.044, 0.6378, 0.9927], ["S", 0.0434, 0.6379, 0.1314], ["W", 0.2104, 0.1368, 0.0601], ["S", 0.8779, 0.8042, 0.9924], ["S", 0.8788, 0.8049, 0.1311], ["W", 0.3772, 0.4725, 0.0614], ["S", 0.0432, 0.1369, 0.9911], ["S", 0.0448, 0.1379, 0.13], ["W", 0.5459, 0.8057, 0.0633], ["S", 0.211, 0.473, 0.9917], ["S", 0.21, 0.4705, 0.1308], ["W", 0.544, 0.3053, 0.061], ["S", 0.2112, 0.9689, 0.9917], ["S", 0.2108, 0.9728, 0.1308], ["W", 0.7115, 0.6384, 0.062], ["S", 0.3777, 0.3059, 0.9917], ["S", 0.3756, 0.3045, 0.1293], ["W", 0.878, 0.971, 0.0614], ["S", 0.5452, 0.6402, 0.9932], ["S", 0.5449, 0.6376, 0.1319], ["W", 0.712, 0.1381, 0.0617], ["S", 0.3803, 0.8053, 0.995], ["S", 0.3757, 0.8043, 0.1314], ["W", 0.8774, 0.4719, 0.0614], ["S", 0.5445, 0.1376, 0.9925], ["S", 0.545, 0.1387, 0.1301], ["W", 0.0449, 0.8047, 0.0618], ["S", 0.7111, 0.4723, 0.9922], ["S", 0.7101, 0.4706, 0.1307], ["W", 0.0447, 0.3046, 0.0608], ["S", 0.7105, 0.9707, 0.9927], ["S", 0.7143, 0.9731, 0.1313], ["O", 0.6052, 0.7884, 0.6527], ["Hf", 0.6901, 0.4676, 0.5474], ["O", 0.6118, 0.8556, 0.356], ["O", 0.2786, 0.7258, 0.3964], ["O", 0.3754, 0.4961, 0.4179], ["Lu", 0.9841, 0.7887, 0.5974], ["O", 0.5442, 0.8752, 0.7594], ["O", 0.8089, 0.0453, 0.8222], ["Lu", 0.1933, 0.8951, 0.8389], ["Lu", 0.304, 0.8367, 0.5902], ["O", 0.7786, 0.1295, 0.6806], ["O", 0.6823, 0.2951, 0.3477], ["Lu", 0.1333, 0.0165, 0.6933], ["O", 0.9601, 0.9563, 0.63], ["Lu", 0.623, 0.6705, 0.4141], ["Lu", 0.6418, 0.5905, 0.6761], ["O", 0.077, 0.6504, 0.6053], ["O", 0.9419, 0.3875, 0.7299], ["O", 0.1957, 0.2226, 0.6479], ["O", 0.5995, 0.0693, 0.4287], ["O", 0.0626, 0.6682, 0.7934], ["O", 0.9305, 0.4307, 0.4012], ["Hf", 0.7319, 0.3131, 0.6973], ["O", 0.5979, 0.5924, 0.3206], ["O", 0.5475, 0.922, 0.2537], ["Lu", 0.0609, 0.6333, 0.4441], ["O", 0.0347, 0.1353, 0.4588], ["Hf", 0.012, 0.297, 0.4288], ["Lu", 0.3181, 0.4439, 0.3266], ["O", 0.8239, 0.8507, 0.4251], ["Lu", 0.9908, 0.766, 0.301], ["O", 0.2329, 0.9788, 0.611], ["O", 0.0634, 0.0071, 0.3418], ["O", 0.7749, 0.9745, 0.5437], ["O", 0.2123, 0.0989, 0.8742], ["O", 0.4054, 0.6, 0.5613], ["O", 0.531, 0.1689, 0.6707], ["Lu", 0.7461, 0.9921, 0.4514], ["O", 0.265, 0.9927, 0.7566], ["O", 0.4123, 0.9927, 0.343], ["O", 0.8173, 0.8925, 0.2656], ["Lu", 0.6338, 0.7616, 0.5632], ["O", 0.4979, 0.0186, 0.5626], ["Hf", 0.4299, 0.7031, 0.7137], ["O", 0.4265, 0.5174, 0.6883], ["O", 0.811, 0.5384, 0.2848], ["Hf", 0.6108, 0.772, 0.2825], ["Lu", 0.022, 0.2598, 0.6836], ["O", 0.561, 0.7815, 0.4729], ["O", 0.4276, 0.3192, 0.3562], ["O", 0.2059, 0.2354, 0.2691], ["Lu", 0.8902, 0.7021, 0.7713], ["Lu", 0.3382, 0.631, 0.4755], ["O", 0.7546, 0.6579, 0.5884], ["O", 0.6143, 0.5226, 0.4759], ["O", 0.5242, 0.4057, 0.6077], ["O", 0.2322, 0.7283, 0.8882], ["Lu", 0.3766, 0.9467, 0.4376], ["O", 0.6592, 0.2174, 0.7745], ["O", 0.771, 0.3482, 0.6014], ["Lu", 0.4706, 0.0253, 0.7484], ["O", 0.2728, 0.0727, 0.4265], ["Lu", 0.7288, 0.1184, 0.5874], ["Lu", 0.9657, 0.1065, 0.3002], ["O", 0.9647, 0.2348, 0.5913], ["Lu", 0.05, 0.1047, 0.5605], ["O", 0.0827, 0.6257, 0.2965], ["Hf", 0.6111, 0.408, 0.307], ["O", 0.4276, 0.9963, 0.845], ["O", 0.1947, 0.8987, 0.2702], ["O", 0.3884, 0.6365, 0.2791], ["O", 0.2837, 0.2769, 0.5382], ["O", 0.0072, 0.0891, 0.7406], ["O", 0.7203, 0.7338, 0.7473], ["O", 0.8493, 0.1341, 0.3732], ["O", 0.842, 0.2269, 0.4881], ["O", 0.7524, 0.4989, 0.7162], ["O", 0.8729, 0.5139, 0.5049], ["Lu", 0.2989, 0.7755, 0.3042], ["O", 0.0235, 0.7708, 0.3942], ["Lu", 0.4295, 0.1693, 0.5914], ["Lu", 0.7209, 0.2955, 0.4443], ["O", 0.9872, 0.875, 0.8295], ["Lu", 0.9238, 0.4223, 0.3096], ["O", 0.1173, 0.4659, 0.4851], ["O", 0.5529, 0.2736, 0.5047], ["O", 0.0607, 0.3112, 0.8374], ["O", 0.8302, 0.2052, 0.2642], ["O", 0.2544, 0.5891, 0.7607], ["O", 0.4899, 0.2623, 0.2479], ["O", 0.097, 0.3453, 0.3451], ["Lu", 0.8447, 0.2506, 0.8172], ["Lu", 0.129, 0.537, 0.8365], ["Lu", 0.3964, 0.315, 0.4574], ["O", 0.2493, 0.7708, 0.5012], ["O", 0.0375, 0.9081, 0.5166], ["Lu", 0.1062, 0.625, 0.7023], ["Lu", 0.76, 0.9437, 0.7336], ["O", 0.0116, 0.7764, 0.6943], ["Hf", 0.3234, 0.4198, 0.6128], ["Lu", 0.2858, 0.091, 0.3219], ["Lu", 0.0226, 0.0927, 0.8332], ["O", 0.3273, 0.7902, 0.6786], ["Lu", 0.6348, 0.0719, 0.3326], ["O", 0.1664, 0.4646, 0.6384], ["O", 0.9048, 0.4328, 0.8736], ["Hf", 0.0364, 0.9496, 0.432], ["Lu", 0.9991, 0.4415, 0.5673], ["H", 0.5295, 0.9311, 0.2131], ["H", 0.2415, 0.2423, 0.2296], ["H", 0.8057, 0.1937, 0.223], ["H", 0.517, 0.2329, 0.2126], ["H", 0.3328, 0.7809, 0.8925], ["H", 0.499, 0.9815, 0.8626], ["H", 0.8559, 0.4845, 0.8769], ["H", 0.306, 0.1784, 0.8768]]}, "definitions": "The barrier for holes is the channel's valence edge less the insulator's, and that for electrons is the insulator's conduction edge less the channel's. By our own rule, the glass's valence edge passes over one filled level for every 20 anions, which in oxides usually puts it 0.2 to 0.7 eV under the highest, and with nitrogen can put it further. Its conduction edge passes over up to as many empty levels that are spread over fewer than ten atoms.", "run_times": ["r²SCAN and HSE06 on the channel in our DFT code, 2 runs (3 to 12 atoms): 22 to 28 s each on 16 vCPUs (AMD EPYC, Intel Xeon).", "melt, quench and vibrations of the glass with PET-MAD, 6 runs (104 atoms): 2,492 to 2,646 s each on 4 vCPUs (AMD EPYC).", "r²SCAN relaxation of the glass in our DFT code, 6 runs (104 atoms): 141 to 782 s each on 16 vCPUs (AMD EPYC, Intel Xeon).", "levels of the glass in our DFT code, once with HSE06 and twice with dielectric-dependent PBE0, 6 runs (104 atoms): 577 to 1,160 s each on 16 vCPUs (AMD EPYC, Intel Xeon).", "melt and quench of the film with PET-MAD, 16 runs (116 atoms): 1,221 to 2,185 s each on 4 vCPUs (AMD EPYC, Intel Xeon).", "relaxation of the sheet on the film with PET-MAD and D3, 16 runs (152 atoms): 418 to 865 s each on 4 vCPUs (AMD EPYC).", "r²SCAN+rVV10 relaxation of the stack in our DFT code, 15 runs (152 atoms): 86 to 176 s each on 16 vCPUs (AMD EPYC).", "r²SCAN+rVV10 relaxation of the stack in our DFT code, with no result as it stopped with an error, 2 runs: 186 to 272 s each on 16 vCPUs (AMD EPYC)."]}